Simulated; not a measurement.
{"formula": "Ba6AgAu2", "space_group": "Pnnm", "property": "Bader charges", "method": {"name": "r²SCAN, with Bader's analysis of the density", "program": "our DFT code", "known_error": "In our tests on over 100 crystals, our DFT code's and VASP's mean charges of an element differed by 0.01 e in the median, and by about 0.3 e at most, in perchlorates, where our DFT code's match a calculation with all the electrons."}, "notes": ["A Bader charge is not an oxidation state: in a salt it's usually smaller, and in an alloy it also counts how the atoms share the space.", "Our own script averages the atoms' charges, and gives any maximum of the density on a bond between two like atoms of a non-metal or metalloid to those atoms.", "Electrons between the atoms, as in an electride, count as an atom's unless the density has a maximum there.", "The values leave out spin–orbit coupling."], "structure": {"cell": {"a": 7.699, "b": 8.257, "c": 14.154}, "sites": [["Ba", "4g", 0.2287, 0.3423, 0], ["Ba", "8h", 0.2474, 0.826, 0.1676], ["Ag", "2a", 0, 0, 0], ["Au", "4f", 0, 0.5, 0.1737]], "relaxed_in": "r²SCAN", "starting_structure": "a calculated one from the Alexandria database"}, "values": {"mean_charges_e": {"Ba": 0.87, "Ag": -1.59, "Au": -1.81}, "mean_basin_volumes_Å3": {"Ba": 47.6, "Ag": 53.9, "Au": 55.1}}, "ground_state": {"method": "r²SCAN", "program": "our DFT code", "energy_above_hull_meV_per_atom": 19, "magnetic_order": "none"}, "run_times": {"this_property": ["Our DFT code, r²SCAN single point with Bader charges (18 atoms, 108 k-points): 23 s on 16 vCPUs (AMD EPYC)."]}}